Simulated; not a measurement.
{"formula": "K2ReF8", "space_group": "Pnma", "property": "electric field gradients and quadrupole couplings", "method": {"name": "r²SCAN", "program": "dft", "known_error": "In our tests on 74 crystals, none a known magnet or with a U, 83 quadrupole couplings lay typically 10% from the measured ones, but small ones can be far off, and in four salts with nearly degenerate d orbitals Fe's Mössbauer splittings were mostly 1.6 to 3 times too large."}, "notes": ["The gradients are for atoms at rest. Vzz is the tensor's principal value of largest size. A coupling is the size of eQVzz/h, for the isotope's tabulated quadrupole moment Q (Stone, IAEA, INDC(NDS)-0833, 2021). A site's number counts its element's sites in the structure's order. The gradients are calculated with harder PAW data than usual, which can change the gradients at elements other than Re by about a tenth.", "Spin–orbit coupling is left out, which can move the gradients at and beside Re. In our tests it moved some heavy elements' by next to nothing, and Bi's in Bi₂Se₃ by over half.", "The gradients are those of the magnetic state, whose order, uneven filling of the orbitals or slight distortion can give a site a gradient or an asymmetry that the structure's symmetry forbids. Where it makes a site's atoms differ, the largest is given. An NQR line leaves out the hyperfine field of that order, which would split it.", "The remaining notes are on the crystal's structure and ground state.", "The magnetic orders were compared without spin–orbit coupling, which is strong on Re, and can change which is lowest.", "r²SCAN can choose the wrong magnetic order, or give one to a crystal that really has none."], "caution": "The crystal's structure or ground state is in some doubt; see the notes after the results.", "structure": {"cell": {"a": 8.622, "b": 5.846, "c": 12.44}, "sites": [["K", "4c", 0.0519, 0.25, 0.2103], ["K", "4c", 0.17, 0.25, 0.56], ["Re", "4c", 0.2148, 0.25, 0.8778], ["F", "4c", -0.0022, 0.25, 0.839], ["F", "4c", 0.2657, 0.25, 0.0309], ["F", "8d", 0.1047, 0.549, 0.3872], ["F", "8d", 0.1303, 0.5264, 0.9352], ["F", "8d", 0.2064, 0.0484, 0.7526]], "relaxed_in": "r²SCAN", "starting_structure": "a measured one from the Crystallography Open Database"}, "values": {"sites": {"K1": {"Vzz_1e21_V_per_m2": 1.58, "asymmetry": 0.35, "isotope": "39K", "quadrupole_coupling_size_MHz": 2.3, "highest_NQR_line_MHz": 1.17}, "K2": {"Vzz_1e21_V_per_m2": -1.83, "asymmetry": 0.08, "isotope": "39K", "quadrupole_coupling_size_MHz": 2.67, "highest_NQR_line_MHz": 1.33}, "Re": {"Vzz_1e21_V_per_m2": -19.1, "asymmetry": 0.45, "Vzz_axis": "at 58° to its shortest bond (to F)", "isotope": "187Re", "quadrupole_coupling_size_MHz": 895, "highest_NQR_line_MHz": 259}, "F1": {"Vzz_1e21_V_per_m2": 18.2, "asymmetry": 0.01}, "F2": {"Vzz_1e21_V_per_m2": 17.8, "asymmetry": 0.04}, "F3": {"Vzz_1e21_V_per_m2": 17.1, "asymmetry": 0.05}, "F4": {"Vzz_1e21_V_per_m2": 17.6, "asymmetry": 0.03}, "F5": {"Vzz_1e21_V_per_m2": 17.2, "asymmetry": 0.07}}}, "ground_state": {"method": "r²SCAN", "program": "dft", "energy_above_hull_meV_per_atom": 0, "magnetic_order": "ferromagnetic", "kind_of_order_is_decided_in_this_method": false}, "notes_on_the_results": {"notes": ["By Löwdin's projections, Re's d orbitals hold 4.18 electrons, and dxy + dx²−y² − (dxz + dyz)/2 − dz² is −0.47, with z along the axis of Vzz. These counts move charge from anions to cations, so they compare only between sites with like neighbours, and to about 0.03 electron. A positive imbalance makes Vzz more positive, but uneven p orbitals, which aren't counted, often outweigh it.", "The remaining notes are on the crystal's structure and ground state.", "The magnetic order is undecided, since the lowest states are too close to rank with confidence.", "The gap depends on the order: in r²SCAN and on the same k-points, another state, with opposed spins and no net moment, has a gap that is 0.07 eV wider.", "Without a U, the gap in r²SCAN of a compound with moments on an open d shell can be several times too narrow."]}, "run_times": {"this_property": ["r²SCAN single point with electric field gradients (44 atoms, 96 k-points, spin-polarised, 800 eV cutoff): 2.6 min on 16 vCPUs (AMD EPYC).", "r²SCAN single point (44 atoms, 96 k-points, spin-polarised): 95 s on 16 vCPUs (AMD EPYC).", "Together these used 67 vCPU-minutes."]}}